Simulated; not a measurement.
{"formula": "YAlO2S", "space_group": "P4mm", "property": "band gap under pressure", "method": {"name": "r²SCAN, from cells of slightly less and more volume with the shape and atoms relaxed, at 0 K", "program": "dft", "known_error": "In our tests of r²SCAN on nine mostly stiff crystals without moments, the gap's dE/d ln V was on average 1.0 eV from the measured one and its dE/dP 7 meV per GPa, though a soft crystal's error per GPa can be many times that."}, "notes": ["The remaining notes are on the crystal's structure and ground state.", "The gap in r²SCAN is typically 20 to 30% too narrow, by our tests."], "structure": {"cell": {"a": 3.649, "c": 5.477}, "sites": [["Y", "1a", 0, 0, 0], ["Al", "1b", 0.5, 0.5, 0.3422], ["O", "2c", 0.5, 0, 0.2469], ["S", "1b", 0.5, 0.5, 0.7593]], "relaxed_in": "r²SCAN", "starting_structure": "a calculated one from the Open Quantum Materials Database"}, "values": {"gap_slope_with_pressure_meV_per_GPa": 46.8, "gap_slope_with_log_volume_eV": -5.88, "least_direct_gap_slope_with_log_volume_eV": -5.88, "hydrostatic_bulk_modulus_GPa": 126}, "ground_state": {"method": "r²SCAN", "program": "dft", "energy_above_hull_meV_per_atom": 72, "band_gap_eV": 4.03, "magnetic_order": "none"}, "notes_on_the_results": {"notes": ["With 2% less and more volume (steps of 0.02 in ln V), and the shape and atoms relaxed, the pressure changes by +2.61 and −2.42 GPa, which is a bulk modulus of 126 GPa. Each 1% of volume changes a by 0.26% and c by 0.48%.", "The r²SCAN gap changes by +114 meV when squeezed and by −122 meV when stretched, so dE/d ln V is −5.88 eV and dE/dP is 46.8 meV per GPa.", "The gap stays direct, so the least direct gap has nearly the same slope."]}, "run_times": {"this_property": ["r²SCAN relaxation in a fixed cell, 5 runs (5 atoms, 490 k-points): from 9 s (1 step) to 21 s (5 steps) on 4 vCPUs (Intel Xeon), summing to 84 s.", "r²SCAN single point with band energies, 3 runs (5 atoms, bands at 39 k-points): from 6 s (108 k-points) to 7 s (150 k-points) on 4 vCPUs (Intel Xeon), summing to 20 s.", "Together these used 6.9 vCPU-minutes."]}}